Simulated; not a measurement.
{"formula": "TmFeO3", "space_group": "Pnma", "property": "the electronic and static permittivities, Born charges and optical vibrations at Γ", "method": {"name": "the dielectric response, starting from the crystal as relaxed in HSE06", "program": "our DFT code", "run_in": "HSE06", "as_run": ["Our DFT code calculated the response to a field and the vibrations at Γ by perturbation theory in HSE06, for the relaxed crystal, in its magnetic order. The force constants come from a coarser k-mesh than usual, on which soft polar vibrations come out too soft."], "by_quantity": ["birefringence: HSE06, of the electrons alone, at long wavelengths; in size", "refractive index: HSE06, of the electrons alone, at long wavelengths"], "in_general": "Perturbation theory gives the electronic permittivity and, except in most magnets, the Born charges. Where it can't take the ground state's functional, another stands in. Harmonic vibrations give the ions' part. Against measurements, r²SCAN's electronic permittivity was typically 5% off (HSE06's 2%), at worst 31% high or 66% low, and the top frequency 3%. Across 120 crystals, r²SCAN's static permittivity was typically 4% off below 20, and 21% above. Our DFT code gives the electrons' response and force constants. A repeat uses VASP. Our own scripts take slopes where runs give only forces or Berry phases, impose symmetry and sum rules, find the modes, and apply Gonze and Lee's formulas.", "caveats": ["Our PAW files hold the 4f electrons of Tm in the core, as those of a trivalent ion, so its 4f moments and levels are left out unless a method treats that shell by name."]}, "notes": ["Our DFT code calculated the response to a field and the vibrations at Γ by perturbation theory in HSE06, for the relaxed crystal, in its magnetic order. The force constants come from a coarser k-mesh than usual, on which soft polar vibrations come out too soft."], "values": {"electronic_permittivity": 4.93, "static_permittivity": 26.0, "refractive_index": 2.22, "birefringence": 0.058, "lowest_optical_vibration_at_Γ_in_cm⁻¹": 73, "highest_vibration_at_Γ_without_the_longitudinal_shift_in_cm⁻¹": 671, "highest_vibration_at_Γ_with_the_longitudinal_shift_in_cm⁻¹": 673}, "structure": {"cell": {"a": 5.541, "b": 7.566, "c": 5.205}, "sites": [["Tm", "4c", 0.0712, 0.25, 0.4787], ["Fe", "4a", 0, 0, 0], ["O", "4c", 0.4536, 0.25, 0.6213], ["O", "8d", 0.1937, 0.5621, 0.691]], "relaxed_in": "HSE06", "starting_structure": "a measured one from the Crystallography Open Database"}, "notes_on_the_results": {"notes": ["Electronic permittivity ε∞, with the ions held: 5.05 along a, 4.80 along b and 4.93 along c, with a mean of 4.93. Well below the gap and above the vibrations, the mean gives a refractive index of 2.220, and the birefringence is 0.058.", "Born charges in e, as means over directions: Tm +3.77, Fe +3.98, O1 −2.59 (principal values −3.14, −2.73 and −1.90), O2 −2.58 (principal values −3.32, −2.33 and −2.10).", "Static permittivity, with the ions free and the cell held: 22.9 along a, 30.1 along b and 25.0 along c, with a mean of 26.0. Of the 21.1 that the ions add to the mean, 4.61 comes from the vibration at 139 cm⁻¹ (kinetic energy 61% O, 25% Tm and 15% Fe), 2.87 from that at 318 cm⁻¹ (52% Fe and 47% O) and 2.37 from that at 252 cm⁻¹ (73% Fe and 24% O). The lowest vibration that adds 0.1 or more is at 113 cm⁻¹ (81% Tm and 17% Fe), and adds 0.18. The polar vibrations' mean frequency, weighted by what each adds and taken over inverse squares, is 206 cm⁻¹.", "Optical vibrations at Γ, without the longitudinal shift, run from 73 to 671 cm⁻¹, and number 57. The lowest one's kinetic energy is 78% Tm and 14% O, and the highest one's 100% O. With the field that a long polar wave brings, the highest frequency in any direction is 673 cm⁻¹, and that vibration's kinetic energy is 81% O and 15% Fe."]}, "run_times": {"this_calculation": ["Our DFT code, HSE06 DFPT Γ-point phonons with their ground state (20 atoms, 24 k-points, spin-polarised): 31 min on 32 vCPUs (AMD EPYC).", "Our DFT code, HSE06 single point (20 atoms, 24 k-points, spin-polarised): 1.9 min on 16 vCPUs (AMD EPYC).", "Our DFT code, HSE06 DFPT permittivity and Born charges with their ground state (20 atoms, 24 k-points, spin-polarised): 13 min on 32 vCPUs (AMD EPYC).", "Together these used 24 vCPU-hours."]}}